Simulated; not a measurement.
{"fragment": "HCO", "formula": "CHO", "covered_by": "F*, 12 in the cell, or 11.8 a nm²", "face": "Ru(0001)", "about": "Part of a network of reactions for the thermal atomic layer deposition of Ru on itself. The slab was cut from the crystal at rev-vdW-DF2's lattice (a = 2.711, c = 4.276 Å), and is 6.4 Å thick, with its lowest 50% of atoms held. In rev-vdW-DF2's tests of this slab with Cl, CO and an adatom, a finer k-mesh than the energies' moved an energy of adsorption by up to 0.01 eV (0.5%), a wider cell (where the site was the same) by 0.01 eV (0.6%), and more held layers by 0.07 eV (3.3%), where the percentages are of those energies' mean size.", "method": "Plane-wave PAW DFT in our DFT code. rev-vdW-DF2 made the structures and vibrations, from starts that learned potentials proposed, and r²SCAN+rVV10, optB88-vdW and RPBE are single points on those structures. optB88-vdW is close kin to rev-vdW-DF2, so their agreement shows little. RPBE has no dispersion, so it binds large fragments too weakly, to the slab and to each other. A star marks what is adsorbed. Energies are electronic, with no zero-point energy unless they say so. PET-MAD ran with D3 dispersion. The slab is Ru64, with its lowest 32 atoms held, in a cell of 1.02 nm² by 22.5 Å, with a dipole correction. Its k-mesh is 2×2 shifted for structures and 3×3 shifted for energies, which are extrapolated from a Gaussian smearing of 0.2 eV. Each energy had a search for lower electronic states. rev-vdW-DF2's also tested for a magnet, and the other methods have spin only where it found one. In a bond or a structure the slab's atoms are marked (s) and the layer's (l), and z is from the slab's highest atom under the layer alone. Atoms count as bonded within 1.22 times the sum of their covalent radii plus 0.1 Å, and hollows of different stacking aren't told apart. Wavenumbers are with the slab held still, so by the reduced mass the stretch of a bond to one of its atoms is too low, by up to about half where that atom is much the lighter. The layer is held still too, so the stretch of a heavy atom's bond to one of its light atoms can be several times too low. The layer's copies are spectators, and whatever the equation names is added to them. Every structure has that same count, which stay whole on the slab but are arranged anew, and its energy is taken against the layer alone, as its own search arranged it, which needn't be the lowest way. What is added can squeeze the spectators into the rest of a small cell, which can cost more than on a wide face at this coverage. Only a metal atom that is added, bare or in a complex, may bond to spectators, and not if one of its ligands is their like. Any other bond to one counts as another species, and so as another step. Whether such a layer would form, or last at a process's temperature, isn't tested here.", "the_layer_alone_in_rev-vdW-DF2": {"copies_by_their_bonds": {"F to 3 Ru": 8, "F to 1 Ru": 4}}, "known_errors": ["Against 9 binding energies of H, O and small molecules on Ru, Rh and Ir, derived from measurements, the mean absolute error was 0.33 eV (29% of the mean size) in rev-vdW-DF2, 0.49 (43%) in r²SCAN+rVV10, 0.33 (29%) in optB88-vdW and 0.29 (25%) in RPBE. In rev-vdW-DF2, all of them were too strong. RPBE's error is mostly that of NH₃ and two alkanes, which it binds too weakly or not at all. In rev-vdW-DF2, 7 differences between them of over 0.2 eV (0.61 on average) were 25% off, and 100% had the right sign. So rev-vdW-DF2 missed our pass mark (0.2 eV and 25%, with differences under 50% off and 85% right in sign). Trends between faces are barely tested. No measured case had a halogen, a precursor or a large ligand, or was on Mo or a compound.", "That check is of clean faces. Among spectators only two values were checked, water's binding among O on Ru and CO's barrier to burning among O on Rh (with 0.44 of a layer, against the measured 0.5), and the mean absolute error was 0.18 eV (20% of the mean size) in rev-vdW-DF2, 0.33 (37%) in r²SCAN+rVV10, 0.18 (21%) in optB88-vdW and 0.27 (30%) in RPBE. These are too few for a pass.", "A lower arrangement may exist. A fragment that is no step's reactant has seldom had such a start.", "Of 161 random states and tops on covered faces, a search twice as long from another seed found one lower by over 0.1 eV for 29 (18%), by 1.12 eV at most, and only a higher one for 25. It found one for 1 of the 2 that had none.", "In 14 random cases with no spin in the narrower cells, VASP's r²SCAN+rVV10 gave the saddles' heights over their two ends within 0.008 eV of this program's on average (1.0% of their mean size), and 0.04 eV at worst."], "search": "The learned potential PET-MAD relaxed 72 starts, and then 32 changes to the lowest. Some were set aside, as it bonded to a spectator (25 starts); it broke up (3 starts); a spectator rose out of contact with the slab (2 starts). Another learned potential relaxed the lowest again. DFT relaxed 5 of the proposed structures.", "reaction": "CH4(g) + H2O(g) → HCO* + 2.5 H2(g)", "its_energy_eV": {"covered": {"rev-vdW-DF2": 2.06, "r²SCAN+rVV10": 2.13, "optB88-vdW": 2.02, "RPBE": 3.06, "range": "1.04 eV, 45% of their mean size (0.11 eV without RPBE)", "signs": "agree"}, "clean": {"rev-vdW-DF2": 1.14, "r²SCAN+rVV10": 1.23, "optB88-vdW": 1.13, "RPBE": 1.88}}, "rise_from_the_clean_face_eV": {"rev-vdW-DF2": 0.92, "r²SCAN+rVV10": 0.9, "optB88-vdW": 0.89, "RPBE": 1.18, "range": "0.29 eV, 30% of their mean size (0.03 eV without RPBE)", "signs": "agree"}, "in_rev-vdW-DF2": {"bonded": "C to 1 Ru; O to 1 Ru", "bonded_on_the_clean_face": "C to 2 Ru; O to 2 Ru", "bonds_to_the_slab_Å": {"C1–Ru(s)": [2.06], "O3–Ru(s)": [2.09]}, "own_bonds_Å": {"C1–H2": 1.11, "C1–O3": 1.23}, "bader_charge_e": -0.02, "bader_charges_e": {"C1": 0.81, "H2": 0.18, "O3": -1.0}, "work_function_eV": {"the_layer_alone": 7.5, "with_it": 7.19}, "wavenumbers_cm-1": "179 243 303 369 521 789 1159 1526 2931", "to_the_nearest_spectators_Å": ["C1–F(l) 2.24", "O3–F(l) 2.57", "C1–F(l) 2.62"], "structure_Å": "C1 0.00 0.00 1.92; H2 0.29 -0.56 2.83; O3 -0.53 1.11 1.98; Ru(s) 0.63 -0.87 0.16; Ru(s) -0.74 1.43 -0.07; F(l) -2.03 -0.94 1.88; F(l) -0.72 3.65 1.68; F(l) 1.91 -1.77 1.60"}, "doubts": ["Some of these results are doubtful; see the notes after them."], "notes_on_the_results": {"doubts": ["In rev-vdW-DF2 2 of 5 starts of HCO* on the clean face didn't stay as they were. The lowest of those became CO* + H*, 1.00 eV below the given state, which may be short-lived."]}, "run_times": ["a search for a fragment's layers with the learned potential PET-MAD (88 atoms): 1,569 s on 16 vCPUs (AMD EPYC).", "anneals by molecular dynamics, and relaxations with a learned potential, and not DFT (76 atoms): 120 s on one shared H100.", "relaxations with a learned potential, and not DFT, 2 runs (76 to 79 atoms): 2 s each on one shared H100.", "rev-vdW-DF2 relaxation of a slab in our DFT code, 9 runs (76 to 79 atoms): 44 to 236 s each on 16 vCPUs (AMD EPYC, Intel Xeon).", "rev-vdW-DF2 single point on a slab in our DFT code, with a search for lower electronic states, 3 runs (76 to 79 atoms): 32 to 480 s each on 16 vCPUs (AMD EPYC, Intel Xeon).", "a search for a fragment's poses with the learned potential PET-MAD (67 atoms): 106 s on 16 vCPUs (AMD EPYC).", "a search for a fragment's poses among spectators with the learned potential PET-MAD (79 atoms): 408 s on 16 vCPUs (Intel Xeon).", "r²SCAN+rVV10 single point on a slab in our DFT code, with a search for lower electronic states, 2 runs (76 to 79 atoms): 122 to 146 s each on 16 vCPUs (AMD EPYC).", "optB88-vdW single point on a slab in our DFT code, with a search for lower electronic states, 2 runs (76 to 79 atoms): 39 to 80 s each on 16 vCPUs (AMD EPYC).", "RPBE single point on a slab in our DFT code, with a search for lower electronic states, 2 runs (76 to 79 atoms): 35 to 64 s each on 16 vCPUs (AMD EPYC, Intel Xeon).", "rev-vdW-DF2 force constants of an adsorbate by finite differences in our DFT code (79 atoms): 295 s on 16 vCPUs (AMD EPYC)."]}